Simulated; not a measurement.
{"formula": "Cu2CdGeSe4", "space_group": "Pmn2_1", "property": "point defect", "of": {"defect": "Sm on Cd's site"}, "method": {"name": "HSE06 supercell at one k-point, with the atoms held where r²SCAN left them after a search in PBEsol, and corrected for its size, with the 4f electrons of Sm held in the core, as many as Sm³⁺ has", "program": "VASP 6.6.1, with our DFT code for the band gap and the permittivities, and pydefect 0.10.1 for the correction", "known_error": "This sort of defect wasn't checked systematically, but donors' levels deeper than 0.1 eV were 0.3 eV from measured ones on average, and anion vacancies' 0.5 eV; any level at which the 4f shell of Sm gains or loses an electron is missing, and so is any charge that needs one."}, "notes": ["Charges from +1 to −1 were calculated, in a supercell of 48 atoms whose images lie 9.6 Å apart. There, at one mean-value k-point, away from Γ, VASP relaxed 13 defect structures with PBEsol, and then, with r²SCAN, the best at each charge that the defect held. A relaxation stops, often at its first step in the second functional, once it is predicted to gain under 4 meV more in the first or 8 meV in the second, and that gain is counted. One that runs out of steps may have up to 50 meV left. The size correction (after Kumagai and Oba) uses a static permittivity of 12.0 to 12.6 by axis, from our DFT code's perturbation theory with r²SCAN. That functional gives this crystal a direct gap of only 0.21 eV, so the permittivity is a rough one, from a coarse k-mesh that avoids the points of high symmetry.", "The 4f electrons of Sm are held in the core, so any band edge, level or trapping that they would bring is left out.", "Only the nearest neighbours are listed, so longer bonds may be left out.", "The remaining notes are on the crystal's structure and ground state.", "r²SCAN puts Cu's and Ag's filled d levels too high, so such a compound's gap is typically 0.6 to 1.1 eV too narrow, and can close."], "caution": "Some of these results are doubtful; see the notes after them.", "structure": {"cell": {"a": 8.102, "b": 6.891, "c": 6.62}, "sites": [["Cu", "4b", 0.2486, 0.1723, 0], ["Cd", "2a", 0, 0.3446, 0.4961], ["Ge", "2a", 0, 0.6745, 0.995], ["Se", "2a", 0, 0.3389, 0.8984], ["Se", "2a", 0, 0.7048, 0.3575], ["Se", "4b", 0.2336, 0.8463, 0.8627]], "relaxed_in": "r²SCAN", "starting_structure": "a calculated one from the Open Quantum Materials Database"}, "values": {"host_band_gap_eV": 0.94, "stable_charges": [1, 0], "further_charges_may_be_stable": true, "transition_levels": [{"charges": "+1/0", "above_valence_band_eV": null, "below_conduction_band_eV": null}]}, "ground_state": {"method": "r²SCAN", "program": "our DFT code", "energy_above_hull_meV_per_atom": 6, "magnetic_order": "none"}, "notes_on_the_results": {"notes": ["VASP then ran HSE06 on four of the defect's structures and on the perfect cell, with the atoms held. Those are the states that were stable in r²SCAN or might become so, and the hybrid hasn't tested any other charge. The valence-band top is the perfect cell's highest level, moved by r²SCAN's step from its k-point to the true top, and the gap of 0.9 eV is HSE06's by our DFT code.", "As the Fermi level rises through the gap, the defect's charge goes from +1 to 0. (+1/0) isn't settled: at a charge of 0, not every starting structure settled in the search for a distortion that traps its electron. It isn't known whether the defect can turn negative.", "Counting from the valence-band top, the study from r²SCAN's energies, in the same gap, has (+1/0) not settled.", "At a charge of +1, it has 6 Se at 2.74 to 3.19 Å and 3 Cu at 3.03 to 3.31 Å, where Cd had 4 Se at 2.65 to 2.68 Å (of which 1 Se is now 4.02 Å away), and lies 1.8 Å off the site.", "These further numbers aren't settled. By HSE06's own states, at +1, 0 and −1, (+1/0) lies 0.34 eV inside the conduction band.", "Another form of this crystal is 3 meV per atom lower, so this one may be unstable to a distortion that this supercell can't hold."]}, "run_times": {"this_property": ["Our DFT code, r²SCAN single point (16 atoms, 36 k-points): 26 s on 4 vCPUs (AMD EPYC).", "Our DFT code, HSE06 single point, 2 runs (16 atoms, 54 k-points): 4.3 to 4.7 min each on 16 vCPUs (AMD EPYC).", "Our DFT code, HSE06 single point with band energies (16 atoms, 54 k-points, bands at 4 k-points): 7.3 min on 16 vCPUs (AMD EPYC).", "Our DFT code, r²SCAN single point with band energies (16 atoms, 54 k-points, bands at 4 k-points): 33 s on 4 vCPUs (AMD EPYC).", "Our DFT code, r²SCAN DFPT permittivity and Born charges with their ground state (16 atoms, 36 k-points): 11 min on 16 vCPUs (AMD EPYC).", "Our DFT code, r²SCAN DFPT Γ-point phonons with their ground state (16 atoms, 36 k-points): 98 min on 16 vCPUs (AMD EPYC).", "pydefect, finite-size charge corrections, 13 runs: 2 to 3 s each on 4 vCPUs (AMD EPYC), summing to 31 s.", "Its runs, timed or not, include those on the perfect crystal, and the semilocal search for the defect's structures."]}}